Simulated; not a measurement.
{"formula": "YOF", "space_group": "R-3m", "property": "spin–orbit splittings at the band edges", "method": {"name": "r²SCAN with spin–orbit coupling", "program": "dft", "known_error": "In our tests on 11 semiconductors with no atom heavier than tellurium, r²SCAN's split-off energies were typically 5% under the measured ones (in Carrier and Wei, arXiv:cond-mat/0403409), while its gaps are usually too narrow, and its spin splittings have had only one test against measurement (Sakano et al., arXiv:1205.3005)."}, "notes": ["The bands, and so the gap, were made self-consistent with spin–orbit coupling, with no atom moved.", "The crystal has an inversion, which with time reversal keeps every level twofold, so no band's spins are split.", "Coordinates of k are in the reciprocal axes of the conventional cell.", "The remaining notes are on the crystal's structure and ground state.", "The gap in r²SCAN is typically 20 to 30% too narrow, by our tests."], "structure": {"cell": {"a": 3.797, "c": 18.904}, "sites": [["Y", "6c", 0, 0, 0.2415], ["O", "6c", 0, 0, 0.1213], ["F", "6c", 0, 0, 0.3695]], "relaxed_in": "r²SCAN", "starting_structure": "a measured one from the Crystallography Open Database"}, "values": {"r²SCAN_gap_without_the_coupling_eV": 5.49, "r²SCAN_gap_with_the_coupling_eV": 5.49, "valence_top_at": "near k = (0.33, 0.34, 0.04)", "conduction_bottom_at": "near k = (0.33, 0.34, 0.04)", "valence_spin_splitting_meV": 0, "valence_spin_splitting_coefficient_α_eV_Å": 0, "conduction_spin_splitting_meV": 0, "conduction_spin_splitting_coefficient_α_eV_Å": 0}, "measured": ["Measured: band gap 7.2 eV (powder)."], "ground_state": {"method": "r²SCAN", "program": "dft", "energy_above_hull_meV_per_atom": 0, "magnetic_order": "none"}, "notes_on_the_results": {"notes": ["Without the coupling, neither edge is a threefold level that lies clear of the other bands, so no split-off energy is given."]}, "run_times": {"this_property": ["r²SCAN+SOC single point with band energies (6 atoms, 108 k-points, with a search for the band edges): 9 s on 16 vCPUs (AMD EPYC)."]}}